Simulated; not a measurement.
{"subject": "AlP with Zn on 1.56% of the Al sites (3.8×10²⁰ cm⁻³)", "series": ["Dopants on 1.56% of the Al sites of AlP (3.8×10²⁰ cm⁻³)", "Zn on Al in AlP"], "host": {"name": "AlP", "space_group": "F-43m", "conventional_vectors_ang": {"a": [5.478, 0.0, 0.0], "b": [0.0, 5.478, 0.0], "c": [0.0, 0.0, 5.478]}, "about": "Its lattice was relaxed beforehand in our DFT code, with r²SCAN.", "conduction_edge_at": "X", "valence_edge_at": "Γ"}, "cell": {"about": "One neutral dopant in a periodic cell with the undoped lattice, so the dopants form an ordered array, all of them substitutional, with no pairs, clusters or compensating defects. It doesn't show whether so much can be dissolved, or how much of it would be active in a real sample. In particular, one neutral dopant can't form a negative DX centre by taking another's electron.", "formula": "Al63P64Zn", "nearest_dopants_apart_ang": 15.5, "vectors_ang": [[0.0, 10.957, 10.957], [10.957, 0.0, 10.957], [10.957, 10.957, 0.0]]}, "structure": {"method": "r²SCAN in VASP 6.6.1 (our patched build), on a k-mesh of 3×3×3, through Γ, with our own optimiser. PBEsol first relaxed 6 starts with no symmetry in a cell of 64 atoms: the dopant on its site, with its neighbours moved out or in, with a bond broken in either of two ways, and shaken. r²SCAN then relaxed the lowest few there, each with the symmetry that it nearly had, and the best once more with no symmetry and a bond stretched. The lowest, and up to three others that might be lower at this concentration, were then relaxed in this cell. A form with less symmetry is taken only if it's lower by about 0.03 eV. In r²SCAN, a dopant whose valence differs from the replaced atom's began with a moment, and unless one is given lost it, or was lower without it. A hybrid's own relaxation, which wasn't run, might trap a carrier that this leaves free.", "site": "Al site, beside 4 P", "point_group": "-43m", "keeps_the_site's_symmetry": true, "dopant's_move_ang": 0.0, "bonds_ang": ["P 2.374", "P 2.374", "P 2.374", "P 2.374"], "the_replaced_atom's_bonds_ang": ["P 2.372", "P 2.372", "P 2.372", "P 2.372"], "atoms_near_the_dopant_ang": ["Zn 0.000 0.000 0.000", "P 1.371 -1.371 -1.371", "P -1.371 1.371 -1.371", "P -1.371 -1.371 1.371", "P 1.371 1.371 1.371", "Al 2.727 2.727 0.013", "Al -2.727 -2.727 0.013", "Al 2.727 0.013 2.727", "Al -0.013 -2.727 2.727", "Al -2.727 0.013 -2.727", "Al -0.013 2.727 -2.727", "Al 0.013 2.727 2.727", "Al -2.727 -0.013 2.727", "Al -2.727 2.727 -0.013", "Al 0.013 -2.727 -2.727", "Al 2.727 -0.013 -2.727", "Al 2.727 -2.727 -0.013"]}, "lattice_strain": {"method": "r²SCAN in VASP 6.6.1 (our patched build): the doped cell's stress, less the undoped cell's and corrected for the plane waves' cutoff and the forces left on its atoms, over the host's stiffness. This is the strain that would free the cell, to first order, averaged over the dopant's orientations. It includes the free carriers' own effect. The bands below are at the undoped lattice, and the gap's further change is the undoped host's under this strain, in r²SCAN.", "known_error": "Against measured lattices, for 17 dopants in Si, Ge, diamond, GaAs, GaSb and two oxides, the median error in the strain over the dopants' density was 0.25 Å³, or 9%, with every sign right, which passed our check. In those oxides, Nb's in SrTiO₃ was 1% too large, and Sn's in In₂O₃ 37% too small. It has no layered host.", "mean_linear_strain_percent": -0.007, "linear_strain_over_the_dopants'_density_ang3": -0.18, "gap's_further_change_eV": 0.0}, "bands": {"method": "Each method is a self-consistent run in VASP 6.6.1 (our patched build) on the structure above, with a Gaussian smearing of 0.08 eV and no spin–orbit coupling. Our own script unfolds its orbitals by projecting them on the host's Bloch states. A doped cell's band edge is where most of the weight of the host's edge state has gone, so the dopant's own states may lie in the gap beyond it. Where the dopant splits degenerate states, an edge or valley is the mean of those that fold onto one k-point of the cell. Changes are from the same cell with no dopant, and an edge's own shift is against the mean potential at the cores of the host's atoms beyond the dopant's neighbours. A share on an atom is that of the weight within all the atoms' spheres. Carriers count as free where over half of their orbital (or 35%, if that gives a whole number of them) lies on the host's few states nearest the edge, or nearly all on its nearest dozen, and the edge itself holds some. Two filled orbitals that share one such state evenly count as one. The plane waves reach 430 eV, with the PAW files Al_GW, P_GW and Zn_GW. The undoped host's Fermi surface for that many carriers comes from fine k-meshes of its primitive cell, in the same method, at 0 K, and gives the rigid bands' values. The unfolded band's shift and slope at 4 pairs of k-points then give the values with the dopant, and those with the same carriers in a uniform background in its place. Those points lie away from the array's Bragg planes, on HSE06's surface for the nearest of 0.5, 1, 2 or 3 carriers in the cell. An ordered array also slows an orbital just by mixing in the host's states that it folds nearby, as a random alloy wouldn't. So the slope is divided by that which the same mixture of up to 14 of the nearest would have in the rigid bands. The Fermi level and the edges keep the array's repulsion between those states, except among nearly level ones, whose mean is taken. The optical mass is ne²/ε₀ωp², with ωp unscreened, so a measured plasma edge lies lower by about √ε∞. It has no enhancement by phonons. None of these functionals has the carriers' dynamical screening, which narrows a real doped crystal's gap, and only the hybrid has part of their exchange.", "known_error": "The masses missed our check against measured plasma energies: for 10 pairs of host and dopant, HSE06's median error was 32%, and the meta-GGAs' 19 to 34%. In HSE06, Mo in In₂O₃ got no mass, and counts as a miss. P in Ge was within 1%, Sn in In₂O₃ about 10% too light, C in GaAs 45% too heavy, and Nb in SrTiO₃ 65% too light. Two labs' masses for Al in ZnO themselves differ by a factor of 1.8. The rise of the absorption edge, or of the Fermi level over the valence edge, missed our check: for 10 donors in oxides and GaN, HSE06's was always above the measured one, by a median of 0.24 eV, or 82%, and the meta-GGAs' by 0.23 to 0.29 eV. It had the right order in 39 of the 41 pairs of one lab's samples that differ by over 0.05 eV. The gap's narrowing by carriers missed our check: for Si in β-Ga₂O₃ and Zn in GaAs, HSE06 gave only about 12% of that inferred from measurements, and the meta-GGAs about 5%. In our tests on F in ZnO and Al in Si, a cutoff of 620 eV with finer grids moved the meta-GGAs' change of gap, Fermi level and mass by at most 1%. For Al in 54 atoms of Si, a finer k-mesh moved HSE06's by 3%, 1% and under 1%. The array's shape matters. For 147 dopants in two shapes of cell, scaled to one concentration, r²SCAN's change of gap differed by a median of 0.012 eV (28% of it), and for one in ten by over 0.04 eV, or more than its own size. Between two shapes of cell, for 120 donors and acceptors in r²SCAN, the dopant's effect on the Fermi level differed by a median of 0.006 eV (2% of its depth), and for one in ten by over 0.04 eV (9%). Its effect on the mass differed by under 4% of the mass for nine in ten.", "r²SCAN, a meta-GGA": {"k_mesh": "3×3×3, through Γ", "spin": "It was started with a moment, and lost it.", "outcome": "Each dopant gives 1 free hole to the host's valence band, or 3.8×10²⁰ cm⁻³.", "undoped_gap_eV": 1.933, "gap_change_eV": -0.06, "conduction_edge": {"shift_eV": 0.034, "weight_kept_percent": 99, "on_the_dopant_percent": 0.6}, "valence_edge": {"shift_eV": 0.094, "weight_kept_percent": 82, "on_the_dopant_percent": 3.9, "split_between": [{"shift_eV": -0.228, "weight_percent": 17}, {"shift_eV": 0.094, "weight_percent": 82}]}, "free_holes": {"with_the_dopant": {"fermi_level_below_the_valence_edge_eV": 0.077, "fermi_level_below_the_conduction_edge_eV": 1.95, "optical_mass_in_electron_masses": 0.689, "unscreened_plasma_energy_eV": 0.872}, "undoped_in_a_uniform_background": {"gap_change_eV": 0.013, "fermi_level_below_the_valence_edge_eV": 0.08, "optical_mass_in_electron_masses": 0.615, "unscreened_plasma_energy_eV": 0.923}, "undoped_with_rigid_bands": {"fermi_level_below_the_valence_edge_eV": 0.08, "optical_mass_in_electron_masses": 0.614, "unscreened_plasma_energy_eV": 0.924, "states_at_the_fermi_level_per_eV_cm3": 6.9e+21}, "rigid_bands'_change_with_spin_orbit_coupling": {"fermi_level's_depth_eV": 0.019, "optical_mass_percent": 9}}, "band_at_the_fermi_surface": {"slope_over_the_undoped_band's": 0.89, "at_each_pair_of_k_points": [0.9, 0.89, 0.89, 0.89], "with_only_the_seven_nearest_put_down_to_the_array": 0.9, "with_the_array's_own_slowing": 0.78, "weight_kept_percent": 76, "on_the_dopant_percent": 4.2, "mostly_in_its_shell": "p", "on_the_replaced_atom_when_undoped_percent": 0.2}}, "TASK, a meta-GGA made for band gaps": {"k_mesh": "3×3×3, through Γ", "spin": "It was started with a moment, and lost it.", "outcome": "Each dopant gives 1 free hole to the host's valence band, or 3.8×10²⁰ cm⁻³.", "undoped_gap_eV": 2.492, "gap_change_eV": -0.068, "conduction_edge": {"shift_eV": 0.037, "weight_kept_percent": 99, "on_the_dopant_percent": 0.5}, "valence_edge": {"shift_eV": 0.104, "weight_kept_percent": 81, "on_the_dopant_percent": 4.2, "split_between": [{"shift_eV": -0.232, "weight_percent": 18}, {"shift_eV": 0.104, "weight_percent": 81}]}, "free_holes": {"with_the_dopant": {"fermi_level_below_the_valence_edge_eV": 0.078, "fermi_level_below_the_conduction_edge_eV": 2.502, "optical_mass_in_electron_masses": 0.691, "unscreened_plasma_energy_eV": 0.871}, "undoped_in_a_uniform_background": {"gap_change_eV": 0.015, "fermi_level_below_the_valence_edge_eV": 0.082, "optical_mass_in_electron_masses": 0.607, "unscreened_plasma_energy_eV": 0.929}, "undoped_with_rigid_bands": {"fermi_level_below_the_valence_edge_eV": 0.082, "optical_mass_in_electron_masses": 0.606, "unscreened_plasma_energy_eV": 0.93, "states_at_the_fermi_level_per_eV_cm3": 6.8e+21}}, "band_at_the_fermi_surface": {"slope_over_the_undoped_band's": 0.88, "at_each_pair_of_k_points": [0.88, 0.88, 0.87, 0.87], "with_only_the_seven_nearest_put_down_to_the_array": 0.89, "with_the_array's_own_slowing": 0.76, "weight_kept_percent": 74, "on_the_dopant_percent": 4.6, "mostly_in_its_shell": "d", "on_the_replaced_atom_when_undoped_percent": 0.2}}, "LAK, a meta-GGA made for gaps and bonding": {"k_mesh": "3×3×3, through Γ", "spin": "It was started with a moment, and lost it.", "outcome": "Each dopant gives 1 free hole to the host's valence band, or 3.8×10²⁰ cm⁻³.", "undoped_gap_eV": 2.398, "gap_change_eV": -0.07, "conduction_edge": {"shift_eV": 0.033, "weight_kept_percent": 99, "on_the_dopant_percent": 0.5}, "valence_edge": {"shift_eV": 0.103, "weight_kept_percent": 79, "on_the_dopant_percent": 4.6, "split_between": [{"shift_eV": -0.212, "weight_percent": 20}, {"shift_eV": 0.104, "weight_percent": 79}]}, "free_holes": {"with_the_dopant": {"fermi_level_below_the_valence_edge_eV": 0.074, "fermi_level_below_the_conduction_edge_eV": 2.403, "optical_mass_in_electron_masses": 0.753, "unscreened_plasma_energy_eV": 0.834}, "undoped_in_a_uniform_background": {"gap_change_eV": 0.013, "fermi_level_below_the_valence_edge_eV": 0.08, "optical_mass_in_electron_masses": 0.648, "unscreened_plasma_energy_eV": 0.899}, "undoped_with_rigid_bands": {"fermi_level_below_the_valence_edge_eV": 0.08, "optical_mass_in_electron_masses": 0.647, "unscreened_plasma_energy_eV": 0.9, "states_at_the_fermi_level_per_eV_cm3": 7e+21}}, "band_at_the_fermi_surface": {"slope_over_the_undoped_band's": 0.86, "at_each_pair_of_k_points": [0.87, 0.86, 0.85, 0.86], "with_only_the_seven_nearest_put_down_to_the_array": 0.87, "with_the_array's_own_slowing": 0.73, "weight_kept_percent": 71, "on_the_dopant_percent": 5.1, "mostly_in_its_shell": "p", "on_the_replaced_atom_when_undoped_percent": 0.3}}, "no_result": {"HSE06": "It wasn't run in this cell."}, "agreement": "The methods agree on the number of free carriers. At the undoped lattice the gap narrows in r²SCAN, TASK and LAK. Against the rigid bands', the optical mass rises in r²SCAN, TASK and LAK."}, "run_times": ["PBEsol relaxation of a doped cell in VASP, 6 runs (64 atoms): 251 to 407 s each on 8 vCPUs (AMD EPYC, Intel Xeon).", "r²SCAN relaxation of a doped cell in VASP (64 atoms): 504 s on 16 vCPUs (AMD EPYC).", "r²SCAN relaxation of a doped cell in VASP, 3 runs (64 to 128 atoms): 1,095 to 1,885 s each on 32 vCPUs (AMD EPYC).", "r²SCAN bands of the doped cell in VASP, 2 runs (128 atoms): 2,220 to 2,885 s each on 32 vCPUs (AMD EPYC).", "r²SCAN bands of the undoped cell in VASP (128 atoms): 1,701 s on 32 vCPUs (AMD EPYC).", "r²SCAN bands of the undoped cell with carriers in a uniform background in VASP (128 atoms): 1,819 s on 32 vCPUs (AMD EPYC).", "TASK bands of the doped cell in VASP (128 atoms): 3,036 s on 32 vCPUs (AMD EPYC).", "TASK bands of the undoped cell in VASP (128 atoms): 2,480 s on 32 vCPUs (AMD EPYC).", "TASK bands of the undoped cell with carriers in a uniform background in VASP (128 atoms): 1,672 s on 32 vCPUs (Intel Xeon).", "LAK bands of the doped cell in VASP (128 atoms): 4,043 s on 32 vCPUs (AMD EPYC).", "LAK bands of the undoped cell in VASP (128 atoms): 1,112 s on 32 vCPUs (AMD EPYC).", "LAK bands of the undoped cell with carriers in a uniform background in VASP (128 atoms): 1,448 s on 32 vCPUs (Intel Xeon).", "r²SCAN stress of the doped cell in VASP (128 atoms): 2,129 s on 32 vCPUs (AMD EPYC).", "r²SCAN stress of the undoped cell in VASP (128 atoms): 1,229 s on 32 vCPUs (AMD EPYC)."]}